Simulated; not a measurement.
{"formula": "Cs4Hg3Br10", "space_group": "I4/mmm", "property": "plasma frequency and Fermi velocity", "method": {"name": "r²SCAN+rVV10", "program": "The DFT code and BoltzTraP2 26.3.1", "known_error": "In our tests on 28 metals, its plasma frequencies missed the measured ones by 13% in the median and were mostly too high, most of all in the magnets Fe and FeSn, at 1.7 and 2.6 times the measured."}, "notes": ["BoltzTraP2 interpolated the bands from 119 irreducible k-points. The sums over the Fermi surface are at 300 K, without spin–orbit coupling. The plasma frequency is Drude's, unscreened. All electrons are taken to have one mean free path λ, which isn't calculated. Correlations that make electrons heavier are left out."], "caution": "Some of these results are doubtful; see the notes after them.", "values": {"plasma_frequency_eV": 0.66, "rms_fermi_velocity_1e5_m_per_s": 2.73, "resistivity_times_mean_free_path_1e-16_ohm_m2": 392, "lowest_plasma_frequency_eV": 0.11, "highest_plasma_frequency_eV": 0.8, "resistivity_times_mean_free_path_along_best_axis_1e-16_ohm_m2": 263, "resistivity_times_mean_free_path_along_worst_axis_1e-16_ohm_m2": null}, "structure": {"cell": {"a": 5.558, "c": 39.484}, "sites": [["Cs", "4e", 0, 0, 0.3022], ["Cs", "4e", 0, 0, 0.4325], ["Hg", "2a", 0, 0, 0], ["Hg", "4e", 0, 0, 0.1426], ["Br", "4c", 0, 0.5, 0], ["Br", "4e", 0, 0, 0.0703], ["Br", "4e", 0, 0, 0.2115], ["Br", "8g", 0, 0.5, 0.1363]], "relaxed_in": "r²SCAN+rVV10", "starting_structure": "a calculated one from the Alexandria database"}, "ground_state": {"method": "r²SCAN+rVV10", "program": "dft", "energy_above_hull_meV_per_atom": 9, "magnetic_order": "none"}, "notes_on_the_results": {"notes": ["The plasma frequency is 0.80 eV in the ab plane and 0.11 along c, with a root mean square of 0.66. On their own k-mesh, these sums have 0.080 states per eV and atom at the Fermi level.", "The resistivity times λ is 263 × 10⁻¹⁶ Ω m² in the ab plane and 17000 along c, with a harmonic mean of 392. A product of over 999 isn't given as a value, since it is only rough, and the k-mesh's noise can make it far too low.", "A plasma frequency under 0.2 eV may be mostly the k-mesh's noise.", "In this method it has few carriers, whose number rests on a slight overlap of the bands, so these figures are only rough."]}, "run_times": {"this_property": ["r²SCAN+rVV10 single point with band energies, 5 runs (17 atoms, 81 k-points): from 12 s (bands at 22 k-points) to 61 s (bands at 320 k-points) on 16 vCPUs (Intel Xeon), summing to 3.0 min.", "BoltzTraP2, band interpolation and Boltzmann transport, 3 runs (17 atoms, 5 bands): from 2 s (51 irreducible k-points) to 3 s (22 irreducible k-points) on 4 vCPUs (Intel Xeon), summing to 7 s.", "Together these used 48 vCPU-minutes."]}}